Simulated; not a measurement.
{"formula": "LaZr9O20", "space_group": "P1", "property": "magnetic ground state among collinear orders", "method": {"name": "r²SCAN", "program": "dft", "known_error": "On insulators without a U in our tests, it told rightly whether a magnet has a net moment or is an antiferromagnet in 124 of 135, missed measured ordered moments by 0.4 μB on average, and gave an order to 9 of 22 that really have none. Its competing phases and elements may have used one too. Put on one zero, their energies agreed within 0.13 meV per atom in nine of ten, but about one magnetic run in fifty ended in another state."}, "notes": ["The moments are spins alone, and a site's is that within a sphere whose radius is about 0.4 of its atom's shortest bond.", "A label such as O3 counts that element's sites, in the structure's order.", "Where the moments lie on non-metals, the gap in r²SCAN can be far narrower than a hybrid functional's."], "caution": "Some of these results are doubtful; see the notes after them.", "values": {"magnetic_order": "ferromagnetic", "kind_of_order_is_decided_in_this_method": false, "net_moment_μB_per_formula_unit": 1.0, "magnetisation_T": 0.033, "site_moments_μB": {"O3": 0.19, "O7": 0.62, "O14": 0.12}, "list_of_orders": [{"order": "spins opposed in all of the O7–O7 pairs at 6.37 Å, none at 7.33 Å and all at 8.43 Å", "energy_meV_per_magnetic_atom": -0.1}, {"order": "spins opposed in none of the O7–O7 pairs at 6.37 Å, all at 7.33 Å and all at 8.43 Å", "energy_meV_per_magnetic_atom": -0.1}, {"order": "spins opposed in all of the O7–O7 pairs at 6.37 Å, none at 7.33 Å and none at 8.43 Å", "energy_meV_per_magnetic_atom": -0.1}, {"order": "spins opposed in none of the O7–O7 pairs at 6.37 Å, all at 7.33 Å and none at 8.43 Å", "energy_meV_per_magnetic_atom": 0.0}, {"order": "parallel spins", "energy_meV_per_magnetic_atom": 0}]}, "structure": {"cell": {"a": 6.369, "b": 7.333, "c": 8.425, "alpha": 75.19, "beta": 77.26, "gamma": 71.09}, "sites": [["La", "1a", -0.0005, -0.0017, 0.0002], ["Zr", "1a", 0.1982, 0.3097, 0.6034], ["Zr", "1a", 0.2042, 0.8151, 0.6034], ["Zr", "1a", 0.3876, 0.1026, 0.2209], ["Zr", "1a", 0.4182, 0.6161, 0.2086], ["Zr", "1a", 0.5881, 0.9139, 0.8062], ["Zr", "1a", 0.6098, 0.4273, 0.7934], ["Zr", "1a", 0.794, 0.7022, 0.4175], ["Zr", "1a", 0.804, 0.2099, 0.4014], ["Zr", "1a", 0.9769, 0.5021, 0.0102], ["O", "1a", 0.0221, 0.2074, 0.1708], ["O", "1a", 0.133, 0.5645, 0.4226], ["O", "1a", 0.1518, 0.6472, 0.0929], ["O", "1a", 0.1806, 0.1349, 0.4433], ["O", "1a", 0.2421, 0.9838, 0.7498], ["O", "1a", 0.3171, 0.5166, 0.6894], ["O", "1a", 0.3432, 0.3542, 0.0059], ["O", "1a", 0.3996, 0.9186, 0.052], ["O", "1a", 0.4083, 0.7928, 0.3716], ["O", "1a", 0.5124, 0.3152, 0.283], ["O", "1a", 0.5332, 0.1593, 0.6024], ["O", "1a", 0.5982, 0.7265, 0.6439], ["O", "1a", 0.6222, 0.5825, 0.9652], ["O", "1a", 0.6679, 0.1326, 0.8807], ["O", "1a", 0.7227, 0.9593, 0.2451], ["O", "1a", 0.7698, 0.547, 0.2409], ["O", "1a", 0.8138, 0.3868, 0.5571], ["O", "1a", 0.9165, 0.9131, 0.5008], ["O", "1a", 0.9274, 0.7721, 0.8309], ["O", "1a", 0.9814, 0.3438, 0.8278]], "relaxed_in": "r²SCAN", "starting_structure": "a calculated one from the Alexandria database"}, "ground_state": {"method": "r²SCAN", "program": "dft", "energy_above_hull_meV_per_atom": 80}, "notes_on_the_results": {"notes": ["By their coarse meshes of k-points, the list's energies can be several meV off.", "The lowest orders that were compared lie within 1 meV per magnetic atom of each other, so in this method the crystal would order only below about 10 K, if at all, unless other pairs of spins couple more strongly.", "Learned potentials relaxed some other structures of this formula and put them higher, and DFT didn't calculate them, so one may still be lower.", "The magnetic order is undecided, since the lowest states are too close to rank with confidence. One of them has opposed spins and no net moment, and the values are for another.", "No state is clearly lower than this one, of those found from nine collinear starts. The list's distances and energies, per magnetic atom, are from rougher runs with fewer k-points, on the structure relaxed from parallel spins. With the full k-points, and relaxed only where that promised a gain, the best other state lies 0.1 meV per magnetic atom lower. That is so slight that parallel spins are shown by convention. The gap depends on the order: in r²SCAN and on the same k-points, another state, with opposed spins and no net moment, has a gap that is 0.07 eV wider. The list leaves out further states, from 0.0 up. The atoms that count as magnetic here are 5% of the O."]}}